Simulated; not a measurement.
{"formula": "W2N", "space_group": "P6_3/mmc", "property": "dilute substitutional solute", "of": {"solute": "Si"}, "method": {"name": "r²SCAN supercell, relaxed in a fixed cell and corrected for its strain", "program": "dft", "known_error": "In pure non-magnetic metals, plain r²SCAN missed 22 measured heats of solution by 0.13 eV on average and up to 0.5, 32 changes of volume by 0.6 Å³ and up to 3.8, with transition metals' the worst, and 18 bindings with a vacancy by 0.07 eV and up to 0.2, and all three heats at saturation were 0.3 to 0.7 eV too high; no compound was checked."}, "notes": ["One atom of Si took the place of one of W or N in a supercell of 72 atoms that repeats every 9.9 Å, and the atoms were relaxed in the fixed cell. Each of two unlike sites was calculated.", "No site between the atoms was calculated. Each relaxation kept its starting symmetry, so a lower form with less would have been missed. Zero-point motion and the entropy of vibrations are left out.", "The values leave out spin–orbit coupling."], "values": {"replaces": "W", "heat_of_solution_from_its_element_eV": 1.09, "chemical_potential_of_the_replaced_atom_for_that_heat_from_its_element_eV": 0.0, "heat_of_solution_at_saturation_eV": 3.04, "change_of_volume_Å3_per_solute_atom": -1.0}, "structure": {"cell": {"a": 2.85, "c": 10.33}, "sites": [["W", "4f", "1/3", "2/3", 0.6118], ["N", "2c", "1/3", "2/3", 0.25]], "relaxed_in": "r²SCAN", "starting_structure": "a calculated one from the Alexandria database"}, "ground_state": {"method": "r²SCAN", "program": "dft", "energy_above_hull_meV_per_atom": 72, "magnetic_order": "none"}, "notes_on_the_results": {"notes": ["Its heat of solution on W is 1.09 eV, counted from Si (space group Fd-3m). By these energies the host can't form from its gas at 1000 K and 1 bar, so that is in the growth that needs the least of it, with a chemical potential, counted from the element at 0 K, of 0.00 eV for W, in equilibrium with elemental W. It would be 3.18 eV on N. At saturation the heat on W is 3.04 eV, with chemical potentials, counted from the elements at 0 K, of −1.95 eV for Si and 0.00 eV for W, in equilibrium with elemental W and solid WSi₂N₄ from our own calculations. The higher that is, the less dissolves. The host lies 72 meV per atom above its competing phases, which set the chemical potentials. Its own atoms' are on average that much higher, and one element's may be several times that, which would shift the heats.", "Relaxing moves the nearest atoms: 3 N by 0.11 Å outwards on average. By the cell's stress and the host's bulk modulus, each atom of Si would shrink the crystal by 1.0 Å³, or 8% of a mean atom's volume. No moment was put on the solute."]}, "run_times": {"this_property": ["Choice of a supercell: 2 s on 16 vCPUs (AMD EPYC).", "r²SCAN single point, 3 runs (6 atoms, 2,592 k-points): 10 to 12 s each on 4 vCPUs (AMD EPYC), summing to 33 s.", "r²SCAN single point, 4 runs (72 atoms): from 63 s (3×3×3 k-mesh, spin-polarised) to 2.1 min (6×6×6 k-mesh) on 16 vCPUs (AMD EPYC), summing to 6.0 min.", "r²SCAN relaxation in a fixed cell, 4 runs (72 atoms, 3×3×3 k-mesh): from 39 s (6 steps) to 72 s (8 steps) on 16 vCPUs (AMD EPYC), summing to 3.4 min.", "Together these used 2.5 vCPU-hours.", "Its runs, timed or not, include those on the perfect crystal, but not any shared ones behind its elements' energies and its competing phases."]}}